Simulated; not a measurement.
{"formula": "BaPd2Zn", "space_group": "Pmmn", "property": "electric field gradients and quadrupole couplings", "method": {"name": "r²SCAN", "program": "our DFT code", "known_error": "In our tests on 74 crystals, 83 quadrupole couplings of various elements lay typically 10% from the measured ones, and within 25% four times in five, though small ones can be far off."}, "notes": ["The gradients are for atoms at rest. Vzz is the tensor's principal value of largest size. A coupling is the size of eQVzz/h, for the isotope's tabulated quadrupole moment Q (Stone, IAEA, INDC(NDS)-0833, 2021).", "The gradient at Pd is what is left of large parts that cancel. In our repeats of gradients over 0.3 × 10²¹ V/m² that passed our other checks, our DFT code's and VASP's sizes differed by over a quarter at 3 of 36 sites of Pd and 12 of 55 of Pt."], "caution": "Some of these results are doubtful; see the notes after them.", "values": {"sites": {"Ba": {"Vzz_1e21_V_per_m2": -11.2, "asymmetry": 0.6, "isotope": "137Ba", "quadrupole_coupling_size_MHz": 63.8, "highest_NQR_line_MHz": 33.8}, "Pd": {"Vzz_1e21_V_per_m2": 9.17, "asymmetry": 0.1, "isotope": "105Pd", "quadrupole_coupling_size_MHz": 146, "highest_NQR_line_MHz": 43.8}, "Zn": {"Vzz_1e21_V_per_m2": 6.28, "asymmetry": 0.16, "Vzz_axis": "along c", "isotope": "67Zn", "quadrupole_coupling_size_MHz": 18.5, "highest_NQR_line_MHz": 5.53}}}, "structure": {"origin_choice": 2, "cell": {"a": 4.379, "b": 7.118, "c": 6.023}, "sites": [["Ba", "2a", 0.25, 0.25, 0.136], ["Pd", "4e", 0.25, 0.0563, 0.6226], ["Zn", "2b", 0.25, 0.75, 0.3817]], "relaxed_in": "r²SCAN", "starting_structure": "a calculated one from the Alexandria database"}, "ground_state": {"method": "r²SCAN", "program": "our DFT code", "energy_above_hull_meV_per_atom": 43, "magnetic_order": "none"}, "notes_on_the_results": {"notes": ["At Ba and Pd, a coarser mesh of k-points may change the gradient by up to a quarter, or by 0.04 × 10²¹ V/m² where it is small."]}, "run_times": {"this_property": ["Our DFT code, r²SCAN single point with electric field gradients, 2 runs (8 atoms): 27 s (1,008 k-points) and 39 s (2,080 k-points) on 16 vCPUs (Intel Xeon)."]}}